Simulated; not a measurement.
{"formula": "Cd4ZnF10", "space_group": "R-3m", "property": "spin–orbit splittings at the band edges", "method": {"name": "r²SCAN with spin–orbit coupling", "program": "dft", "known_error": "In our tests on 11 semiconductors with no atom heavier than tellurium, r²SCAN's split-off energies were typically 5% under the measured ones (in Carrier and Wei, arXiv:cond-mat/0403409), while its gaps are usually too narrow, and its spin splittings have had only one test against measurement (Sakano et al., arXiv:1205.3005)."}, "notes": ["The bands, and so the gap, were made self-consistent with spin–orbit coupling, with no atom moved.", "The crystal has an inversion, which with time reversal keeps every level twofold, so no band's spins are split.", "Coordinates of k are in the reciprocal axes of the conventional cell.", "The remaining notes are on the crystal's structure and ground state.", "The gap of a halide in r²SCAN is typically 25 to 35% too narrow, by our tests."], "structure": {"cell": {"a": 3.784, "c": 45.398}, "sites": [["Cd", "6c", 0, 0, 0.2012], ["Cd", "6c", 0, 0, 0.3963], ["Zn", "3a", 0, 0, 0], ["F", "6c", 0, 0, 0.0449], ["F", "6c", 0, 0, 0.1495], ["F", "6c", 0, 0, 0.253], ["F", "6c", 0, 0, 0.3465], ["F", "6c", 0, 0, 0.448]], "relaxed_in": "r²SCAN", "starting_structure": "a calculated one from the Alexandria database"}, "values": {"r²SCAN_gap_without_the_coupling_eV": 3.46, "r²SCAN_gap_with_the_coupling_eV": 3.46, "valence_top_at": "near k = (0, 0.5, 0.81)", "conduction_bottom_at": "Γ", "valence_spin_splitting_meV": 0, "valence_spin_splitting_coefficient_α_eV_Å": 0, "conduction_spin_splitting_meV": 0, "conduction_spin_splitting_coefficient_α_eV_Å": 0}, "ground_state": {"method": "r²SCAN", "program": "dft", "energy_above_hull_meV_per_atom": 36, "magnetic_order": "none"}, "notes_on_the_results": {"notes": ["Without the coupling, the valence edge at the zone-boundary point k = (0, 0.5, 1) has three levels within 208 meV. With it, the second pair of levels there lies 205 meV lower than the first, and the third 213 meV lower. The closest fit to one threefold level has a split-off energy of 8.9 meV. That doesn't count as a value, since unrelated levels can fit so small an energy by chance.", "Without the coupling, the conduction edge isn't a threefold level that lies clear of the other bands, so it gets no split-off energy."]}, "run_times": {"this_property": ["r²SCAN+SOC single point with band energies (15 atoms, 64 k-points, with a search for the band edges over many further k-points): 10 s on 16 vCPUs (Intel Xeon)."]}}